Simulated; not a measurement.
{"formula": "NaC2O3N2H3", "space_group": "P2_1/m", "property": "lattice thermal conductivity", "of": {"temperature_K": 300}, "method": {"name": "the phonons' Boltzmann equation with three-phonon, four-phonon and isotope scattering, and wave-like tunnelling between branches, on forces from r²SCAN", "program": "The DFT code, phono3py 4.13 and FourPhonon 1.3, with our own scripts for the force constants", "known_error": "In our tests near 300 K, some in PBEsol, crystals that were too anharmonic for this method or had imaginary modes came out at 0.3 to 4 times the measured value."}, "notes": ["An element's sites are numbered in the order in which the structure lists them.", "Wavevectors q are in the reciprocal axes of the conventional cell.", "The remaining notes are on the crystal's structure and ground state.", "The gap in r²SCAN is typically 20 to 30% too narrow, by our tests."], "caution": "Some of these results are doubtful; see the notes after them.", "structure": {"cell": {"a": 4.983, "b": 6.316, "c": 7.29, "beta": 107.07}, "sites": [["Na", "2a", 0, 0, 0], ["C", "2e", 0.2262, 0.25, 0.44], ["C", "2e", 0.4515, 0.25, 0.6116], ["O", "2e", 0.1673, 0.25, 0.809], ["O", "2e", 0.5348, 0.25, 0.2719], ["O", "2e", 0.6276, 0.25, 0.935], ["N", "2e", 0.2541, 0.25, 0.2685], ["N", "2e", 0.4093, 0.25, 0.7826], ["H", "2e", 0.011, 0.25, 0.4447], ["H", "2e", 0.5339, 0.25, 0.1355], ["H", "2e", 0.6684, 0.25, 0.6138]], "relaxed_in": "r²SCAN", "starting_structure": "a measured one from the Crystallography Open Database"}, "values": {"conductivity_W_per_m_K": null}, "ground_state": {"method": "r²SCAN", "program": "dft", "energy_above_hull_meV_per_atom": 579, "magnetic_order": "none"}, "notes_on_the_results": {"notes": ["The conductivity isn't settled, since the calculation gives its phonons a mean width of 21.1% of their frequencies, counting none as over 100%, which is too wide for the method, whose limit is 8%. That width may be the method's error, since the crystal has stiff bonds, with phonons up to 3259 cm⁻¹, and where such bonds swing, as in a molecular ion, this method can overstate four-phonon scattering. Without four-phonon scattering, whose calculated rates are unsure once they are so high, the mean width would be 3.3%. The fitted force constants give no imaginary phonon.", "The solution itself came to 1.60 W/(m K), as a mean over directions. That and the figures below may be far off, and count as no values. In our tests, crystals that were too anharmonic mostly came out at 0.4 to 0.9 times their measured conductivities, but CuI at 4 times. The force constants were fitted to the forces in 70 randomly displaced supercells, with Born charges found by perturbation theory with r²SCAN.", "By direction, the solution came to 1.97 W/(m K) along a, 0.69 along b and 2.31 along c, and its principal values are 0.69, 1.74 and 2.38. The lowest lies along b.", "The heat capacity is 2.03 MJ/(m³ K). In displacements as large as classical thermal motion's, the cubic forces are 13% of the harmonic ones. The strongest bonds set that figure, which says little of a loosely held atom. Over all the modes, most of which carry little heat, the phonons' widths are on average 21.1% of their frequencies, and would be 3.3% without four-phonon scattering. Four-phonon collisions make 41% of the scattering of those that carry the heat.", "Half of the heat is carried by phonons below 64 cm⁻¹, and nine tenths below 209, in a spectrum that reaches 3259 and whose widest gap runs from 1650 to 3139. Half is carried by free paths of over 6.0 nm, in modes that hold 0.92% of the heat capacity. Half is carried by phonons that are faster than 3.0 km/s, and half by those that live longer than 2.0 ps. These medians follow whichever modes still carry the heat, so more scattering can raise them. Those figures are of the mean over directions. In the worst one, half of the heat is carried by modes that hold 0.39% of the heat capacity, and the carriers' velocities have a median component that way of 2.4 km/s, and their lifetimes a median of 2.1 ps. In the best, those are 0.97%, 2.5 km/s and 1.2 ps.", "By frequency, in steps of 50 cm⁻¹ from zero, the shares of the heat are 39, 37, 6, 5, 6 and 2%, with 5% above 300. By branch, counted from the lowest at each wavevector, the first 6 carry 21, 30, 12, 10, 4 and 1%, and the other 60 together 22%.", "These are the 8 modes with the largest shares of the heat on this mesh of 315 wavevectors, each with its number of equivalent wavevectors, its frequency, speed and lifetime, and their joint share: branch 4 at q = (0, 0, 1/5), ×2, 86 cm⁻¹, 7.9 km/s, 2.5 ps, 4.4%; branch 3 at q = (1/9, 0, 0), ×2, 43 cm⁻¹, 5.3 km/s, 5.8 ps, 3.7%; branch 2 at q = (0, 0, 1/5), ×2, 36 cm⁻¹, 4.0 km/s, 7.2 ps, 3.4%; branch 3 at q = (1/9, 1/7, 0), ×4, 47 cm⁻¹, 4.8 km/s, 3.5 ps, 3.2%; branch 2 at q = (1/9, 0, 0), ×2, 22 cm⁻¹, 2.9 km/s, 13 ps, 2.5%; branch 1 at q = (0, 1/7, 1/5), ×4, 35 cm⁻¹, 3.2 km/s, 5.5 ps, 2.5%; branch 2 at q = (0, 1/7, 1/5), ×4, 38 cm⁻¹, 3.6 km/s, 4.1 ps, 2.3%; branch 4 at q = (0, 1/7, 1/5), ×4, 86 cm⁻¹, 6.4 km/s, 1.3 ps, 2.3%. The modes nearest Γ also stand for the longer waves that the mesh misses, so their shares, and those of the lowest frequencies, depend on the mesh. The four-phonon rates are sampled at random, so the lifetime and share of a mode that is scattered mostly that way can be far off.", "It would be 85% higher without four-phonon scattering, the same with one isotope of each element, and the same by relaxation times. The rise without four-phonon scattering is more than those collisions' share suggests, partly since it rests on modes with little other scattering, which are sampled coarsely. Tunnelling between modes gives 45% of it, or 0.73 W/(m K), which is left out of the shares of the heat above. Our own correction for the longest sound waves, which phono3py's mesh samples poorly, gives 9% of the conductivity. In grains of 100 nm, whose walls scatter every phonon, it is 1.51 W/(m K), or 94% as much. That includes 0.73 W/(m K) of tunnelling, which was calculated again with the walls' scattering added to the modes' widths. Of the heat in those grains, tunnelling aside, half is carried below 66 cm⁻¹ and nine tenths below 216, and the lowest three branches carry 61%. With tunnelling, the conductivity within such a grain is 1.86 W/(m K) along a, 0.64 along b and 2.20 along c. Tunnelling isn't calculated again for the mean values without four-phonon scattering and with one isotope of each element, but is held at 0.73 W/(m K).", "By the fitted force constants, the lowest optical mode at Γ is 80 cm⁻¹, moving the atoms mostly along c, with 47% of its kinetic energy on O (18% on O2 and 15% on O3), 27% on N (14% on N1 and 13% on N2) and 23% on C (12% on C1 and 11% on C2); and the lowest mode of the waves that double the cell, at q = (0, 0, 1/2), is 31 cm⁻¹, moving the atoms mostly along b, with 50% of its kinetic energy on O (28% on O3 and 16% on O1), 26% on Na and 20% on N (12% on N2). Under 40 cm⁻¹ the fit can be off by tens of cm⁻¹, and can hide a weak instability. A mode can be low because its atoms are heavy, so these shares needn't show which atom is held most loosely.", "At 300 K its phonons are strongly damped. Heat then also shifts their frequencies, which is left out, and can change the value by a third or more. The widths and the four-phonon share may be too high, and the conductivity too low, since the crystal has stiff bonds, with phonons up to 3259 cm⁻¹, and where such bonds swing, as in a molecular ion, this method can overstate four-phonon scattering. Hydrogen's zero-point motion is large, and its effect on the force constants is left out. In our test, r²SCAN gave LiH 1.5 times its measured conductivity, and NaH 3 times a pressed pellet's.", "In its harmonic spectrum, by frozen waves, a mode at Γ or on the zone's boundary is too soft, beside the calculation's noise, to be sure of its frequency or that it's real."]}, "run_times": {"this_property": ["Drawing of randomly displaced supercells: 2 s on 4 vCPUs (AMD EPYC).", "r²SCAN single point, 66 runs: from 4 s (66 atoms, 2×2×2 k-mesh) to 12 s (110 atoms, 2×2×2 k-mesh) on 16 vCPUs, summing to 9.0 min.", "r²SCAN single point, 8 runs (66 atoms): from 13 s (4 k-points) to 18 s (6 k-points) on 4 vCPUs (AMD EPYC), summing to 2.0 min.", "r²SCAN DFPT permittivity and Born charges with their ground state (22 atoms, 72 k-points, further k-points of its own for the field's response): 13 s on 16 vCPUs (AMD EPYC).", "phono3py and FourPhonon, phonon Boltzmann transport with three-phonon scattering and randomly sampled four-phonon processes, after a fit of force constants to given forces (22 atoms, 315 three-phonon q-points): 7.0 min on 16 vCPUs (AMD EPYC).", "Together these used 4.5 vCPU-hours."]}}